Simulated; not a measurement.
{"material": "Cmcm TiSi₂(010) on Fm-3m HoAs(100)", "family": "joints between two conductors", "design": {"substrate": "HoAs", "film": "TiSi2 Cmcm", "fit": 1}, "method": "One abrupt interface between two stoichiometric slabs in vacuum, at 0 K, with the film strained to the substrate. Indices are on the axes of each space group's standard setting. Each crystal was relaxed beforehand in r²SCAN+rVV10 in VASP. The learned potential PET-MAD ranked its faces and endings, and with D3 chose the arrangement, and but for magnetic metals and some other magnets set the film's thinning and inner displacements and each slab's far face, which DFT holds as they are. r²SCAN+rVV10 in our DFT code (PAW, 480 eV, dipole correction) relaxed up to 6 Å on each side of the interface, and the same atoms of each slab alone, for up to three pairs of endings. The values are those of the pair with the highest work of separation less the cost of its two cuts, which is the potential's less what the bare slabs gain in DFT.", "check_against_measurements": {"summary": "The works were compared with published values for 30 pairs. The 6 pairs of solid elements, whose values rest on estimated surface energies, were 0.27 J/m² off (root mean square), but the 24 of a metal on a carbide, nitride or boride, mostly measured as liquid drops and then raised by 28% (the median by which the solid metals' calculated surface energies exceed their liquids' measured surface tensions), were 1.3 J/m² too high on average, and their differences hardly beat predicting none (1.15 against 1.26 J/m²). The work functions of 41 faces, nearly all of elements, were 0.31 eV off, and 0.11 eV too low on average. Works between other compounds, and the distance, are unchecked. About a fifth of the library was added after this comparison: most of its magnets, ordered alloys and semimetals, every crystal of over 24 atoms, and those with Pr, Nd or a noble gas.", "properties": {"work of separation": {"bar": "missed, with an error in a change of 1.18 J/m², against a bar of 0.45 and 1.44 for predicting no change", "least_change_taken_as_resolved": "1.45 J/m²"}, "contact potential": {"bar": "missed, with an error in a change of 0.41 eV, against a bar of 0.30 and 0.82 for predicting no change", "least_change_taken_as_resolved": "0.45 eV"}}}, "known_limit": "Where our DFT code holds a lanthanide's 4f shell in the core, it uses pslibrary's PAW files with an added f projector. That projector was set by agreement with VASP, so a repeat in VASP isn't wholly independent.", "warnings": ["The 4f electrons of Ho are held in the core, as for a trivalent atom, by pslibrary's PAW files with an added f projector that was set by agreement with VASP.", "Nothing tests how far the two crystals would react in time, or whether this interface could be grown. Other faces, endings or oxygen contents can give very different values."], "caution": "Some of these results are doubtful; see the notes after them.", "substrate": {"formula": "HoAs", "space_group": "Fm-3m", "lattice_lengths_A": [5.763, 5.763, 5.763], "face": "(100)", "cells_in_the_ending": 1, "outer_planes_before_relaxing": "HoAs, HoAs at 2.9 Å", "on_the_relaxed_bare_face": "each element's outermost atom lies at a depth of 0.0 Å for As and 0.2 Å for Ho", "bare_work_function_eV": 4.03}, "film": {"formula": "TiSi2", "space_group": "Cmcm", "lattice_lengths_A": [3.522, 13.501, 3.563], "face": "(010)", "cells_in_the_ending": 1, "outer_planes_before_relaxing": "Ti, Si at 0.6 Å, Si at 2.2 Å, Ti at 2.8 Å", "on_the_relaxed_bare_face": "each element's outermost atom lies at a depth of 0.0 Å for Ti and 0.1 Å for Si", "note": "The lattice lengths are the unstrained crystal's, and the bare levels the strained film's.", "bare_work_function_eV": 3.68}, "fit": "5 cells of TiSi₂(010) on 4 of HoAs(100), with [10-2] along [011], in 66.4 Å² and 92 atoms; the film is strained by +3.5% and +2.3% in the plane and −1.3% along its normal", "values": {"work_of_separation_J_per_m2": 1.72, "shortest_distance_across_A": 2.55, "contact_potential_eV": -0.35}, "standard_errors": {}, "definitions": {"work_of_separation_J_per_m2": "The energy to part the interface into two relaxed slabs, with the film still strained.", "shortest_distance_across_A": "The shortest distance between an atom of the substrate and one of the film.", "contact_potential_eV": "The film's work function less the substrate's, on the bare faces that join."}, "search": ["the learned potential PET-MAD, with D3's dispersion, relaxed 30 placings of 3 pairs of endings, and has a work of separation of 1.79 J/m² for this one", "HoAs ends, before relaxing and in one cell of its face, in HoAs, HoAs at 2.9 Å", "TiSi₂ ends, before relaxing and in one cell of its face, in Ti, Si at 0.6 Å, Si at 2.2 Å, Ti at 2.8 Å", "the potential has no spin, and was given Y in place of Ho"], "other_endings": ["in the same DFT with TiSi₂ ending in Si, Ti at 0.6 Å, Si₂ at 2.6 Å, which ranks 0.23 J/m² behind: contact potential +0.22 eV and work of separation 1.47 J/m², with a bare work function of 4.24 eV for TiSi₂ and Si–As nearest across (its joined cell's furthest atom, of Si, moved 0.50 Å)", "in the same DFT with TiSi₂ ending in Si₂, Ti at 2.0 Å, Si at 2.6 Å, which ranks 0.40 J/m² behind: contact potential +1.23 eV and work of separation 1.34 J/m², with a bare work function of 5.25 eV for TiSi₂ and Si–As nearest across (its joined cell's furthest atom, of Ti, moved 0.22 Å)"], "bonding": "shortest distance across 2.55 Å (Ti–As, the film's atom first); contacts within 1.17 times their covalent radii and 0.7 Å of both atoms' shortest: Ti–As 13.5 per nm² at 2.55–3.21 Å, Si–As 1.5 per nm² at 2.57 Å, Ti–Ho 6.0 per nm² at 3.02–3.03 Å, Si–Ho 6.0 per nm² at 3.14–3.15 Å", "structure": {"cell_A": [[8.151, 0.0, 0.0], [0.0, 8.151, 0.0], [0.0, 0.0, 35.84]], "symbols": "Ho As Ho As Ho As Ho As Ho As Ho As Ho As Ho As Ho As Ho As Ho As Ho As Ho As Ho As Ho As Ho As Si Si Ti Si Si Ti Si Si Ti Si Si Ti Si Si Ti Si Si Ti Si Si Ti Si Si Ti Si Si Ti Si Si Ti Si Si Ti Si Si Ti Si Si Ti Si Si Ti Si Si Ti Si Si Ti Si Si Ti Si Si Ti Si Si Ti Si Si Ti", "substrate_atoms": 32, "positions_from_the_learned_potential_A": [[2.04, 2.04, 6.84], [8.15, 0.01, 6.7], [8.15, 0.0, 9.64], [2.04, 2.04, 9.67], [2.04, 2.04, 12.58], [8.14, 0.02, 12.55], [8.14, 8.04, 15.37], [2.04, 2.04, 15.71], [2.04, 6.12, 6.84], [8.15, 4.08, 6.7], [8.15, 4.08, 9.64], [2.04, 6.12, 9.67], [2.04, 6.12, 12.53], [8.14, 4.06, 12.55], [0.12, 4.07, 15.37], [2.04, 6.11, 15.32], [6.11, 2.04, 6.84], [4.07, 0.01, 6.7], [4.07, 0.0, 9.64], [6.11, 2.04, 9.67], [6.11, 2.04, 12.54], [4.09, 0.02, 12.55], [3.96, 0.01, 15.37], [6.12, 2.04, 16.09], [6.11, 6.12, 6.84], [4.07, 4.08, 6.7], [4.07, 4.08, 9.64], [6.11, 6.12, 9.67], [6.11, 6.12, 12.59], [4.09, 4.07, 12.55], [4.09, 4.19, 15.38], [6.11, 6.12, 15.69], [3.66, 6.93, 29.14], [1.22, 7.74, 29.12], [2.85, 0.4, 27.13], [2.04, 6.11, 26.68], [2.04, 2.04, 25.07], [1.22, 7.74, 24.48], [2.85, 0.4, 22.54], [2.03, 6.11, 22.51], [3.66, 6.9, 20.56], [1.24, 7.74, 19.94], [2.93, 0.3, 18.33], [0.43, 1.34, 17.99], [0.4, 5.3, 29.14], [6.11, 6.11, 29.12], [7.74, 6.92, 27.13], [6.93, 4.48, 26.68], [6.93, 0.4, 25.07], [6.11, 6.11, 24.48], [7.74, 6.93, 22.54], [6.92, 4.48, 22.51], [0.41, 5.32, 20.56], [6.11, 6.11, 19.89], [7.81, 6.96, 18.31], [5.44, 7.75, 17.96], [5.29, 3.67, 29.14], [2.85, 4.48, 29.12], [4.48, 5.29, 27.13], [3.67, 2.85, 26.68], [3.67, 6.93, 25.07], [2.85, 4.48, 24.48], [4.48, 5.3, 22.54], [3.66, 2.85, 22.51], [5.28, 3.67, 20.58], [2.83, 4.48, 19.94], [4.41, 5.26, 18.31], [2.04, 6.11, 17.87], [2.03, 2.04, 29.14], [7.74, 2.85, 29.12], [1.22, 3.66, 27.13], [0.4, 1.22, 26.68], [0.41, 5.3, 25.07], [7.74, 2.85, 24.48], [1.22, 3.67, 22.54], [0.41, 1.23, 22.51], [2.04, 2.03, 20.55], [7.77, 2.9, 20.03], [1.15, 3.76, 18.33], [6.79, 4.46, 17.97], [6.92, 0.41, 29.14], [4.48, 1.22, 29.12], [6.11, 2.03, 27.13], [5.3, 7.74, 26.68], [5.3, 3.67, 25.07], [4.48, 1.22, 24.48], [6.11, 2.04, 22.57], [5.29, 7.74, 22.51], [6.94, 0.4, 20.58], [4.45, 1.17, 20.04], [6.11, 2.03, 18.64], [3.64, 2.73, 17.99]], "relaxed_positions_A": [[2.04, 2.04, 6.84], [8.15, 0.01, 6.7], [8.15, 0.0, 9.64], [2.04, 2.04, 9.67], [2.04, 2.04, 12.54], [8.14, 0.02, 12.53], [8.13, 8.01, 15.33], [2.04, 2.04, 15.65], [2.04, 6.12, 6.84], [8.15, 4.08, 6.7], [8.15, 4.08, 9.64], [2.04, 6.12, 9.67], [2.04, 6.12, 12.49], [8.13, 4.06, 12.53], [0.15, 4.07, 15.33], [2.04, 6.12, 15.27], [6.11, 2.04, 6.84], [4.07, 0.01, 6.7], [4.07, 0.0, 9.64], [6.11, 2.04, 9.67], [6.11, 2.04, 12.48], [4.09, 0.02, 12.53], [3.92, 0.01, 15.33], [6.11, 2.04, 16.02], [6.11, 6.12, 6.84], [4.07, 4.08, 6.7], [4.07, 4.08, 9.64], [6.11, 6.12, 9.67], [6.11, 6.12, 12.54], [4.09, 4.06, 12.53], [4.09, 4.23, 15.33], [6.11, 6.12, 15.62], [3.66, 6.93, 29.13], [1.22, 7.74, 29.11], [2.85, 0.4, 27.12], [2.03, 6.11, 26.67], [2.04, 2.04, 25.06], [1.22, 7.74, 24.48], [2.85, 0.4, 22.52], [2.04, 6.11, 22.5], [3.67, 6.91, 20.54], [1.25, 7.74, 19.89], [2.92, 0.31, 18.29], [0.45, 1.34, 17.93], [0.4, 5.3, 29.13], [6.11, 6.11, 29.11], [7.74, 6.92, 27.12], [6.93, 4.48, 26.67], [6.93, 0.41, 25.06], [6.11, 6.11, 24.48], [7.74, 6.93, 22.52], [6.92, 4.49, 22.5], [0.4, 5.32, 20.54], [6.11, 6.11, 19.85], [7.82, 6.96, 18.28], [5.42, 7.75, 17.92], [5.29, 3.67, 29.13], [2.85, 4.48, 29.11], [4.48, 5.29, 27.12], [3.66, 2.85, 26.67], [3.67, 6.93, 25.06], [2.85, 4.48, 24.48], [4.48, 5.29, 22.52], [3.66, 2.85, 22.5], [5.28, 3.68, 20.55], [2.82, 4.49, 19.89], [4.4, 5.27, 18.28], [2.04, 6.11, 17.82], [2.03, 2.04, 29.13], [7.74, 2.85, 29.11], [1.22, 3.66, 27.12], [0.4, 1.22, 26.67], [0.41, 5.3, 25.06], [7.74, 2.85, 24.48], [1.22, 3.67, 22.52], [0.41, 1.22, 22.5], [2.04, 2.04, 20.54], [7.78, 2.9, 19.99], [1.15, 3.77, 18.29], [6.81, 4.48, 17.92], [6.92, 0.41, 29.13], [4.48, 1.22, 29.11], [6.11, 2.03, 27.12], [5.3, 7.74, 26.67], [5.3, 3.67, 25.06], [4.48, 1.22, 24.48], [6.11, 2.04, 22.53], [5.3, 7.73, 22.5], [6.94, 0.39, 20.55], [4.44, 1.18, 19.99], [6.11, 2.04, 18.6], [3.62, 2.73, 17.93]], "largest_force_eV_per_A": 0.014}, "notes_on_the_results": {"warnings": ["HoAs has few states at its Fermi level, which its faces, strain or doping can therefore move, and it's calculated without spin–orbit coupling."]}, "run_times": ["structure search with the learned potential PET-MAD and D3 (92 atoms): 154 s on 16 vCPUs (AMD EPYC).", "r²SCAN+rVV10 relaxation of a slab in our DFT code, 7 runs (32 to 92 atoms): 27 to 179 s each on 16 vCPUs (AMD EPYC, Intel Xeon).", "r²SCAN+rVV10 single point of a slab in our DFT code, 3 runs (92 atoms): 262 to 489 s each on 60 vCPUs (AMD EPYC, Intel Xeon).", "r²SCAN+rVV10 single point of a slab in our DFT code, 4 runs (32 to 60 atoms): 115 to 146 s each on 16 vCPUs (AMD EPYC)."]}